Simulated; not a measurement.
{"formula": "YNbPt2Sn2", "space_group": "Pmn2_1", "property": "band gap", "method": {"name": "HSE06, without phonons or spin–orbit coupling, but for the values that name the coupling", "program": "dft", "known_error": "In our tests on nine compounds of Pd, Pt or Ir without moments, none an oxide, fluoride or chloride, HSE06 missed the measured gap by 0.3 eV on average, either way."}, "notes": ["The change that spin–orbit coupling makes to the gap is from HSE06 made self-consistent with it.", "Coordinates of k are in the reciprocal axes of the conventional cell."], "values": {"band_gap_eV": 0.97, "gap_type": "indirect", "valence_top_at": "zone-boundary point k = (0, 0.5, 0)", "conduction_bottom_at": "zone-boundary point k = (0.5, 0, 0)", "least_direct_gap_eV": 1.25, "least_direct_gap_at": "Γ", "band_gap_with_spin_orbit_eV": 0.93, "least_direct_gap_with_spin_orbit_eV": 1.16}, "structure": {"cell": {"a": 4.521, "b": 9.077, "c": 6.426}, "sites": [["Y", "2a", 0, 0.1232, 0], ["Nb", "2a", 0, 0.6225, 0.0083], ["Pt", "2a", 0, 0.3892, 0.2689], ["Pt", "2a", 0, 0.8545, 0.2358], ["Sn", "2a", 0, 0.1292, 0.4931], ["Sn", "2a", 0, 0.6243, 0.5191]], "relaxed_in": "r²SCAN", "starting_structure": "a calculated one from the Open Quantum Materials Database"}, "ground_state": {"method": "r²SCAN", "program": "dft", "energy_above_hull_meV_per_atom": 0, "band_gap_eV": 0.68, "band_gap_with_spin_orbit_eV": 0.64, "magnetic_order": "none"}, "run_times": {"this_property": ["HSE06 single point with band energies, 2 runs (12 atoms): 18 s (18 k-points, bands at 2 k-points) and 56 s (72 k-points, bands at 3 k-points) on 16 vCPUs (AMD EPYC).", "HSE06+SOC single point with band energies (12 atoms, 18 k-points, bands at 2 k-points): 1.8 min on 32 vCPUs (AMD EPYC).", "Together these used 76 vCPU-minutes."]}}